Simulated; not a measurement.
{"formula": "CuCl", "space_group": "F-43m", "property": "the electronic and static permittivities, Born charges and optical vibrations at Γ", "method": {"name": "the dielectric response, starting from the crystal as relaxed in PBE+D3", "program": "our DFT code", "run_in": "PBE+D3", "as_run": ["Our DFT code calculated the response to a field and the vibrations at Γ by perturbation theory in PBE+D3, for the relaxed crystal."], "by_quantity": ["birefringence: PBE+D3, of the electrons alone, at long wavelengths; in size", "refractive index: PBE+D3, of the electrons alone, at long wavelengths"], "in_general": "Perturbation theory gives the electronic permittivity and, except in most magnets, the Born charges. Where it can't take the ground state's functional, another stands in. Harmonic vibrations give the ions' part. Against measurements, r²SCAN's electronic permittivity was typically 5% off (HSE06's 2%), at worst 31% high or 66% low, and the top frequency 3%. Across 120 crystals, r²SCAN's static permittivity was typically 4% off below 20, and 21% above. Our DFT code gives the electrons' response and force constants. A repeat uses VASP. Our own scripts take slopes where runs give only forces or Berry phases, impose symmetry and sum rules, find the modes, and apply Gonze and Lee's formulas.", "caveats": ["In our tests r²SCAN's ε∞ was 7% above measurement in GaAs, but 29% in Cu₂O, whose band edge has d states."]}, "notes": ["Our DFT code calculated the response to a field and the vibrations at Γ by perturbation theory in PBE+D3, for the relaxed crystal."], "caution": "Some of these results are doubtful; see the notes after them.", "structure": {"cell": {"a": 5.336}, "sites": [["Cu", "4a", 0, 0, 0], ["Cl", "4c", 0.25, 0.25, 0.25]], "relaxed_in": "PBE+D3", "starting_structure": "a measured one from the Crystallography Open Database"}, "values": {"electronic_permittivity": 5.22, "static_permittivity": 7.8, "refractive_index": 2.285, "birefringence": 0, "lowest_optical_vibration_at_Γ_in_cm⁻¹": 161, "highest_vibration_at_Γ_without_the_longitudinal_shift_in_cm⁻¹": 161, "highest_vibration_at_Γ_with_the_longitudinal_shift_in_cm⁻¹": 196}, "notes_on_the_results": {"notes": ["Electronic permittivity ε∞, with the ions held: 5.22. Well below the gap and above the vibrations, the mean gives a refractive index of 2.285. In PBE+D3, whose gaps are usually too narrow, the least direct gap is only 0.62 eV, so the index and the figures that follow from it may be too large. In our tests r²SCAN's ε∞ was 7% above measurement in GaAs, but 29% in Cu₂O, whose band edge has d states.", "Born charges in e, as means over directions: Cu +1.07, Cl −1.07.", "Static permittivity, with the ions free and the cell held: 7.76. The ions' part comes from the vibration at 161 cm⁻¹, whose kinetic energy is 64% Cl and 36% Cu.", "Optical vibrations at Γ, without the longitudinal shift, in cm⁻¹: 161* (×3). Those marked * are infrared-active. With the field that a long polar wave brings, the highest frequency in any direction is 196 cm⁻¹."], "on_the_method": {"caveats": ["In PBE+D3, whose gaps are usually too narrow, the least direct gap is only 0.62 eV, so the index and the figures that follow from it may be too large."]}}, "run_times": {"this_calculation": ["Our DFT code, PBE+D3 DFPT Γ-point phonons, permittivity and Born charges with their ground state (2 atoms, 1,024 k-points, 2,048-point k-mesh for the field's response in a reduced basis): 47 s on 4 vCPUs (Intel Xeon)."]}}